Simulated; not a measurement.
{"formula": "Sc2CuB6", "space_group": "Pbam", "property": "optical response and colour of a metal", "method": {"name": "r²SCAN", "program": "dft", "known_error": "In our tests on 21 metals, its reflectance near 633 nm missed the measured one by 4 percentage points in the median, but by 19 to 28 in copper, TiN and AuAl₂, and in an earlier test by 38 in VN."}, "notes": ["The spectrum is that of independent particles, without local fields or spin–orbit coupling. The free electrons' damping isn't calculated, but taken as 0.1 eV. The transitions between bands are smeared by 0.1 eV, and their lifetimes, which would smooth peaks and dips, are left out.", "A reflectance is a flat surface's at normal incidence, and the colour is that of its mirror reflection in daylight. They and ε are means over polarisations. The film is free-standing and has that mean ε, and the sunlight is AM1.5G. The sphere is far smaller than the wavelength, and a value for a range is a mean over photon energy.", "The lowest plasmon is taken as the first energy at which ε₁ rises through zero with an ε₂ under 2, or under 5 if that zero is sharp. The strongest peak of energy loss can lie far higher. Over 8 eV ε₁ often grazes zero, so the plasmon can be many eV wide, and another zero could have counted. Its energy hasn't been tested against measurement."], "values": {"unscreened_plasma_energy_of_free_electrons_eV": 3.17, "least_unscreened_plasma_energy_over_polarisations_eV": 2.1, "polarisation_of_plasmon_and_onset": "along c", "lowest_plasmon_eV": 20.07, "interband_onset_eV": null, "reflectance_percent": {"450 nm": 40, "550 nm": 44, "633 nm": 45, "650 nm": 45}, "permittivity_at_633_nm": {"ε1": 3.7, "ε2": 13}, "interband_ε2": {"0.5 eV": 51, "0.75 eV": 38, "1 eV": 24, "1.25 eV": 17, "1.5 eV": 15, "2 eV": 13, "3 eV": 10, "5 eV": 7.7}, "colour_CIELAB": {"L*": 72, "a*": 0, "b*": 4, "C*": 4}, "sunlight_absorbed_by_an_opaque_piece_percent": 50, "daylight_through_a_10_nm_film_percent": 33, "width_of_hyperbolic_range_eV": 0.0, "absorption_of_a_small_sphere_in_water_um2_per_um3": {"400 to 700 nm": 17, "700 to 1350 nm": 7.1}, "mean_interband_ε2_from_800_to_2500_nm": 27}, "structure": {"cell": {"a": 8.857, "b": 11.179, "c": 3.417}, "sites": [["Sc", "4g", 0.056, 0.13, 0], ["Sc", "4g", 0.1767, 0.4146, 0], ["Cu", "4g", 0.1412, 0.6789, 0], ["B", "4h", 0.0185, 0.2886, 0.5], ["B", "4h", 0.0521, 0.5639, 0.5], ["B", "4h", 0.1029, 0.9726, 0.5], ["B", "4h", 0.1337, 0.82, 0.5], ["B", "4h", 0.2029, 0.2396, 0.5], ["B", "4h", 0.2482, 0.0794, 0.5]], "relaxed_in": "r²SCAN", "starting_structure": "a calculated one from the Open Quantum Materials Database"}, "ground_state": {"method": "r²SCAN", "program": "dft", "energy_above_hull_meV_per_atom": 8, "magnetic_order": "none"}, "notes_on_the_results": {"notes": ["The free electrons' plasma energy is 3.17 eV (2.1 along a, 2.2 along b and 4.5 along c). The plasmon is given for light polarised along c, where the crystal conducts best. That polarisation's ε₁ first rises through zero at 2.38 eV, but with an ε₂ of 11 that is too damped to count as a plasmon. The lowest zero that is sharp, or has little loss, is the plasmon at 20.07 eV.", "For light polarised along c, the ε₂ of the transitions between bands is already over 1 at 0.3 eV, the lowest energy that is looked at, so no onset is given. A clear window, in which it stays under 1 just above the plasmon, is looked for only where the plasmon lies under 5 eV.", "At 633 nm, by axis, ε is 5.5 + 11i along a, 8.7 + 16i along b and −3.2 + 13i along c. Depending on the polarisation, it reflects 38% along a, 45% along b and 52% along c, a contrast of 15 points by the unrounded values.", "The absorption of a small sphere of it in water has no strong, clear peak between 0.5 and 5 eV, but rises to 51 μm² per μm³ by 5 eV. The sphere's plasmon needs ε₁ near −3.5 and a small ε₂.", "From 0.82 eV to 2.37 eV, ε₁ is negative for one polarisation and positive for another, and that is the widest of several such stretches. But to count as hyperbolic it has to be larger in size than ε₂ in both, and no such range is 0.05 eV wide. Within that stretch it comes nearest at 1.43 eV, where ε is 3.6 + 17i along a, 5.7 + 14i along b and −6.4 + 15i along c."]}, "run_times": {"this_property": ["r²SCAN single point with independent-particle optics (36 atoms, 180 k-points, 90-point k-mesh for the optics, 278 bands, k·p interpolation between the k-points): 71 s on 16 vCPUs (AMD EPYC)."]}}